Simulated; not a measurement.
{"formula": "Fe3Ir", "space_group": "Pmmn", "property": "magnetic moments under pressure", "method": {"name": "r²SCAN, from cells of slightly less and more volume with the shape and atoms relaxed, at 0 K", "program": "dft", "known_error": "In our tests of r²SCAN on three strongly magnetic metals, the net moment's fall with pressure was within 12% of the measured one in two of them, but three times too small in YFe₂, and in 29 crystals whose d ln m/d ln V was 1 or more, another meta-GGA found no magnetic order in half, and typically differed by a factor of two in the rest."}, "notes": ["The values leave out spin–orbit coupling.", "The remaining notes are on the crystal's structure and ground state.", "r²SCAN puts the magnetic metals Cr, Fe and Co too low in energy beside many of their compounds, so one that has been made can seem unstable, most of all where that element is among its competing phases.", "r²SCAN can give a metal moments that are too large, or that the real one lacks, and can choose the wrong order."], "caution": "The crystal's structure or ground state is in some doubt; see the notes after the results.", "structure": {"origin_choice": 2, "cell": {"a": 4.319, "b": 5.08, "c": 4.568}, "sites": [["Fe", "2a", 0.25, 0.25, 0.1575], ["Fe", "4e", 0.25, 0.0079, 0.6619], ["Ir", "2b", 0.25, 0.75, 0.1584]], "relaxed_in": "r²SCAN", "starting_structure": "a calculated one from the Alexandria database"}, "values": {"log_moment_slope_with_log_volume": 0.88, "hydrostatic_bulk_modulus_GPa": 185}, "ground_state": {"method": "r²SCAN", "program": "dft", "energy_above_hull_meV_per_atom": 159, "magnetic_order": "antiferromagnetic"}, "notes_on_the_results": {"notes": ["With 2% less and more volume (steps of 0.02 in ln V), and the shape and atoms relaxed, in the same magnetic order, the pressure changes by +3.87 and −3.53 GPa, which is a bulk modulus of 185 GPa. Each 1% of volume changes a by 0.38%, b by 0.30% and c by 0.32%.", "The integral of the spin density's size, which is 2.29 μB per atom, changes by −1.80% when squeezed and by +1.73% when stretched, so d ln m/d ln V is 0.88.", "The remaining notes are on the crystal's structure and ground state.", "The crystal lies 159 meV per atom above another structure of this formula, one built by analogy with a form of Fe₃Co, in space group P4/mmm.", "Against the structure on which the magnetic orders were first compared, the lowest one's relaxation strains the crystal by up to 2.6% and shifts atoms by up to 0.08 Å."]}, "run_times": {"this_property": ["r²SCAN relaxation in a fixed cell, 8 runs (16 atoms, 448 k-points, spin-polarised): from 23 s (3 steps) to 81 s (2 steps) on 16 vCPUs, summing to 7.2 min."]}}